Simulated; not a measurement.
{"formula": "ScMgRh4In2", "space_group": "P4/mmm", "property": "plasma frequency and Fermi velocity", "method": {"name": "r²SCAN", "program": "The DFT code and BoltzTraP2 26.3.1", "known_error": "In our tests on 28 metals, its plasma frequencies missed the measured ones by 13% in the median and were mostly too high, most of all in the magnets Fe and FeSn, at 1.7 and 2.6 times the measured."}, "notes": ["BoltzTraP2 interpolated the bands from 168 irreducible k-points. The sums over the Fermi surface are at 300 K, without spin–orbit coupling. The plasma frequency is Drude's, unscreened. All electrons are taken to have one mean free path λ, which isn't calculated. Correlations that make electrons heavier are left out."], "structure": {"cell": {"a": 4.48, "c": 6.358}, "sites": [["Sc", "1a", 0, 0, 0], ["Mg", "1d", 0.5, 0.5, 0.5], ["Rh", "4i", 0, 0.5, 0.2524], ["In", "1b", 0, 0, 0.5], ["In", "1c", 0.5, 0.5, 0]], "relaxed_in": "r²SCAN", "starting_structure": "a calculated one from the Open Quantum Materials Database"}, "values": {"plasma_frequency_eV": 3.82, "rms_fermi_velocity_1e5_m_per_s": 6.13, "resistivity_times_mean_free_path_1e-16_ohm_m2": 23.8, "lowest_plasma_frequency_eV": 3.8, "highest_plasma_frequency_eV": 3.88, "resistivity_times_mean_free_path_along_best_axis_1e-16_ohm_m2": 23.4, "resistivity_times_mean_free_path_along_worst_axis_1e-16_ohm_m2": 24.0}, "ground_state": {"method": "r²SCAN", "program": "dft", "energy_above_hull_meV_per_atom": 0, "magnetic_order": "none"}, "notes_on_the_results": {"notes": ["The plasma frequency is 3.80 eV in the ab plane and 3.88 along c, with a root mean square of 3.82. On their own k-mesh, these sums have 0.24 states per eV and atom at the Fermi level.", "The resistivity times λ is 24.0 × 10⁻¹⁶ Ω m² in the ab plane and 23.4 along c, with a harmonic mean of 23.8."]}, "run_times": {"this_property": ["r²SCAN single point with band energies, 2 runs (8 atoms, 360 k-points): 10 s (bands at 72 k-points) and 12 s (bands at 168 k-points) on 4 vCPUs (AMD EPYC).", "r²SCAN single point with band energies (8 atoms, 360 k-points, bands at 320 k-points): 10 s on 16 vCPUs (AMD EPYC).", "BoltzTraP2, band interpolation and Boltzmann transport, 2 runs (8 atoms, 7 bands): 12 s (72 irreducible k-points) and 12 s (168 irreducible k-points) on 4 vCPUs (AMD EPYC).", "Together these used 5.7 vCPU-minutes."]}}